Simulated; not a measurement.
{"formula": "Nb2VZn", "space_group": "P4/mmm", "property": "optical response and colour of a metal", "method": {"name": "r²SCAN", "program": "dft", "known_error": "In our tests on 21 metals, its reflectance near 633 nm missed the measured one by 4 percentage points in the median, but by 19 to 28 in copper, TiN and AuAl₂, and in an earlier test by 38 in VN."}, "notes": ["The spectrum is that of independent particles, without local fields or spin–orbit coupling. The free electrons' damping isn't calculated, but taken as 0.1 eV. The transitions between bands are smeared by 0.1 eV, and their lifetimes, which would smooth peaks and dips, are left out.", "A reflectance is a flat surface's at normal incidence, and the colour is that of its mirror reflection in daylight. They and ε are means over polarisations. The film is free-standing and has that mean ε, and the sunlight is AM1.5G. The sphere is far smaller than the wavelength, and a value for a range is a mean over photon energy. The dip is the lowest clear local minimum from 390 to 750 nm, and its place is only rough.", "The lowest plasmon is taken as the first energy at which ε₁ rises through zero with an ε₂ under 2, or under 5 if that zero is sharp. The strongest peak of energy loss can lie far higher. Over 8 eV ε₁ often grazes zero, so the plasmon can be many eV wide, and another zero could have counted. Its energy hasn't been tested against measurement."], "values": {"unscreened_plasma_energy_of_free_electrons_eV": 4.73, "least_unscreened_plasma_energy_over_polarisations_eV": 4.27, "polarisation_of_plasmon_and_onset": "across c", "lowest_plasmon_eV": 18.32, "interband_onset_eV": null, "reflectance_percent": {"450 nm": 55, "550 nm": 55, "633 nm": 59, "650 nm": 59}, "permittivity_at_633_nm": {"ε1": -0.09, "ε2": 28}, "dip_in_reflectance": {"wavelength_nm": 460, "reflectance_percent": 55}, "interband_ε2": {"0.5 eV": 46, "0.75 eV": 47, "1 eV": 44, "1.25 eV": 36, "1.5 eV": 35, "2 eV": 27, "3 eV": 28, "5 eV": 11}, "plasmonic_quality_−ε1/ε2_at_633_nm": 0.0, "colour_CIELAB": {"L*": 80, "a*": 2, "b*": 1, "C*": 2}, "sunlight_absorbed_by_an_opaque_piece_percent": 39, "daylight_through_a_10_nm_film_percent": 18, "width_of_hyperbolic_range_eV": 0.0, "absorption_of_a_small_sphere_in_water_um2_per_um3": {"400 to 700 nm": 10, "700 to 1350 nm": 3.9}, "mean_interband_ε2_from_800_to_2500_nm": 41}, "structure": {"cell": {"a": 3.25, "c": 5.997}, "sites": [["Nb", "2g", 0, 0, 0.242], ["V", "1c", 0.5, 0.5, 0], ["Zn", "1d", 0.5, 0.5, 0.5]], "relaxed_in": "r²SCAN", "starting_structure": "a calculated one from the Alexandria database"}, "ground_state": {"method": "r²SCAN", "program": "dft", "energy_above_hull_meV_per_atom": 92, "magnetic_order": "none"}, "notes_on_the_results": {"notes": ["The free electrons' plasma energy is 4.73 eV (4.9 across c and 4.3 along c). The plasmon is given for light polarised across c, where the crystal conducts best. That polarisation's ε₁ first rises through zero at 1.38 eV, but with an ε₂ of 32 that is too damped to count as a plasmon. The lowest zero that is sharp, or has little loss, is the plasmon at 18.32 eV.", "For light polarised across c, the ε₂ of the transitions between bands is already over 1 at 0.3 eV, the lowest energy that is looked at, so no onset is given. A clear window, in which it stays under 1 just above the plasmon, is looked for only where the plasmon lies under 5 eV.", "At 633 nm, by axis, ε is 0.29 + 30i across c and −0.86 + 24i along c. Depending on the polarisation, it reflects 60% across c and 57% along c, a contrast of 3 points.", "The absorption of a small sphere of it in water has no strong, clear peak between 0.5 and 5 eV, but rises to 46 μm² per μm³ by 5 eV. The sphere's plasmon needs ε₁ near −3.5 and a small ε₂.", "From 0.58 eV to 1.37 eV, ε₁ is negative for one polarisation and positive for another, and that is the widest of several such stretches. But to count as hyperbolic it has to be larger in size than ε₂ in both, and no such range is 0.05 eV wide. Within that stretch it comes nearest at 0.88 eV, where ε is −3.9 + 49i across c and 4.5 + 50i along c."]}, "run_times": {"this_property": ["r²SCAN single point with independent-particle optics (4 atoms, 968 k-points, 484-point k-mesh for the optics, 61 bands, k·p interpolation between the k-points): 51 s on 4 vCPUs (Intel Xeon)."]}}